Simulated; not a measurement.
{"fragment": "CH3", "formula": "CH3", "covered_by": "Cl*, 11 in the cell, or 9.9 a nm²", "face": "CoSi₂(111)", "about": "Part of a network of reactions for the thermal atomic layer deposition of CoSi2 on itself. The slab was cut from the crystal at rev-vdW-DF2's lattice (a = 5.349 Å), and is 10.7 Å thick, with its lowest 50% of atoms held and Si outermost. In rev-vdW-DF2 it had the lowest surface energy of 18 endings of 9 low-index faces that aren't polar, each in its smallest cell, at chemical potentials midway between those of the film's equilibria with its two neighbouring solids. In rev-vdW-DF2's tests of this slab with Cl, CO and an adatom, a finer k-mesh than the energies' moved an energy of adsorption by up to 0.02 eV (1.6%), a wider cell (where the site was the same) by 0.01 eV (1.2%), and more held layers by 0.09 eV (7.5%), where the percentages are of those energies' mean size.", "method": "Plane-wave PAW DFT in our DFT code. rev-vdW-DF2 made the structures and vibrations, from starts that learned potentials proposed, and r²SCAN+rVV10, optB88-vdW and RPBE are single points on those structures. optB88-vdW is close kin to rev-vdW-DF2, so their agreement shows little. RPBE has no dispersion, so it binds large fragments too weakly, to the slab and to each other. A star marks what is adsorbed. Energies are electronic, with no zero-point energy unless they say so. PET-MAD ran with D3 dispersion. The slab is Co36Si72, with its lowest 54 atoms held, in a cell of 1.12 nm² by 27.5 Å, with a dipole correction. Its k-mesh is 2×2 shifted for structures and 3×3 shifted for energies, which are extrapolated from a Gaussian smearing of 0.2 eV. Each energy had a search for lower electronic states. rev-vdW-DF2's also tested for a magnet, and the other methods have spin only where it found one. In a bond or a structure the slab's atoms are marked (s) and the layer's (l), and z is from the slab's highest atom under the layer alone. Atoms count as bonded within 1.22 times the sum of their covalent radii plus 0.1 Å, and hollows of different stacking aren't told apart. Wavenumbers are with the slab held still, so by the reduced mass the stretch of a bond to one of its atoms is too low, by up to about half where that atom is much the lighter. The layer is held still too, so the stretch of a heavy atom's bond to one of its light atoms can be several times too low. The layer's copies are spectators, and whatever the equation names is added to them. Every structure has that same count, which stay whole on the slab but are arranged anew, and its energy is taken against the layer alone, as its own search arranged it, which needn't be the lowest way. What is added can squeeze the spectators into the rest of a small cell, which can cost more than on a wide face at this coverage. Only a metal atom that is added, bare or in a complex, may bond to spectators, and not if one of its ligands is their like. Any other bond to one counts as another species, and so as another step. Whether such a layer would form, or last at a process's temperature, isn't tested here.", "the_layer_alone_in_rev-vdW-DF2": {"copies_by_their_bonds": {"Cl to 1 Si": 9, "Cl to 1 Co and 1 Si": 2}, "it_rebuilds_the_face": "It moves atoms of the slab by up to about 1.5 Å."}, "known_errors": ["Against 9 binding energies of H, O and small molecules on Ru, Rh and Ir, derived from measurements, the mean absolute error was 0.33 eV (29% of the mean size) in rev-vdW-DF2, 0.49 (43%) in r²SCAN+rVV10, 0.33 (29%) in optB88-vdW and 0.29 (25%) in RPBE. In rev-vdW-DF2, all of them were too strong. RPBE's error is mostly that of NH₃ and two alkanes, which it binds too weakly or not at all. In rev-vdW-DF2, 7 differences between them of over 0.2 eV (0.61 on average) were 25% off, and 100% had the right sign. So rev-vdW-DF2 missed our pass mark (0.2 eV and 25%, with differences under 50% off and 85% right in sign). Trends between faces are barely tested. No measured case had a halogen, a precursor or a large ligand, or was on Mo or a compound.", "That check is of clean faces. Among spectators only two values were checked, water's binding among O on Ru and CO's barrier to burning among O on Rh (with 0.44 of a layer, against the measured 0.5), and the mean absolute error was 0.18 eV (20% of the mean size) in rev-vdW-DF2, 0.33 (37%) in r²SCAN+rVV10, 0.18 (21%) in optB88-vdW and 0.27 (30%) in RPBE. These are too few for a pass.", "A lower arrangement may exist. A fragment that is no step's reactant has seldom had such a start.", "Of 161 random states and tops on covered faces, a search twice as long from another seed found one lower by over 0.1 eV for 29 (18%), by 1.12 eV at most, and only a higher one for 25. It found one for 1 of the 2 that had none.", "In 14 random cases with no spin in the narrower cells, VASP's r²SCAN+rVV10 gave the saddles' heights over their two ends within 0.008 eV of this program's on average (1.0% of their mean size), and 0.04 eV at worst."], "search": "The learned potential PET-MAD relaxed 121 starts, and then 64 changes to the lowest. Some were set aside, as it bonded to a spectator (19 starts); a spectator rose out of contact with the slab (12 starts). Another learned potential relaxed the lowest again. DFT relaxed 3 of the proposed structures.", "reaction": "CH3(g) → CH3*", "its_energy_eV": {"covered": {"rev-vdW-DF2": -1.49, "r²SCAN+rVV10": -1.02, "optB88-vdW": -1.62, "RPBE": -0.56, "range": "1.06 eV, 90% of their mean size (0.60 eV without RPBE)", "signs": "agree"}, "clean": {"rev-vdW-DF2": -2.35, "r²SCAN+rVV10": -2.34, "optB88-vdW": -2.32, "RPBE": -1.9}}, "rise_from_the_clean_face_eV": {"r²SCAN+rVV10": 1.32, "optB88-vdW": 0.7, "RPBE": 1.33, "signs": "agree"}, "in_rev-vdW-DF2": {"bonded": "C to 1 Si", "bonded_on_the_clean_face": "C to 1 Si", "bonds_to_the_slab_Å": {"C1–Si(s)": [1.88]}, "own_bonds_Å": {"C1–H2": 1.1, "C1–H3": 1.1, "C1–H4": 1.1}, "bader_charge_e": -0.58, "bader_charges_e": {"C1": -0.73, "H2": 0.05, "H3": 0.06, "H4": 0.04}, "work_function_eV": {"the_layer_alone": 5.8, "with_it": 5.67}, "to_the_nearest_spectators_Å": ["H3–Cl(l) 2.64", "H4–Cl(l) 2.70", "H2–Cl(l) 2.84"], "structure_Å": "C1 0.00 0.00 1.39; H2 -0.80 -0.64 1.79; H3 0.96 -0.30 1.82; H4 -0.20 1.04 1.68; Si(s) 0.04 -0.12 -0.49; Cl(l) 3.55 -0.78 1.62; Cl(l) -0.51 3.52 0.66; Cl(l) -3.62 -0.68 1.48"}, "doubts": ["Some of these results are doubtful; see the notes after them."], "notes_on_the_results": {"doubts": ["CH3*, with the layer, moves an atom of the slab by about 1.39 Å, so it doesn't simply lie on the face as that was cut.", "In rev-vdW-DF2 1 of 3 starts of CH3* didn't stay as they were. The lowest of those moved an atom of the surface by 2.2 Å, 0.86 eV below the given state, which may be short-lived."]}, "run_times": ["a search for a fragment's layers with the learned potential PET-MAD (126 atoms): 2,509 s on 16 vCPUs (AMD EPYC).", "anneals by molecular dynamics, and relaxations with a learned potential, and not DFT (119 atoms): 93 s on one shared H100.", "relaxations with a learned potential, and not DFT, 2 runs (119 to 123 atoms): 2 s each on one shared H100.", "rev-vdW-DF2 relaxation of a slab in our DFT code, 8 runs (119 to 123 atoms): 93 to 288 s each on 16 vCPUs (AMD EPYC).", "rev-vdW-DF2 single point on a slab in our DFT code, with a search for lower electronic states, 3 runs (119 to 123 atoms): 58 to 469 s each on 16 vCPUs (AMD EPYC, Intel Xeon).", "a search for a fragment's poses with the learned potential PET-MAD (112 atoms): 199 s on 16 vCPUs (AMD EPYC).", "a search for a fragment's poses among spectators with the learned potential PET-MAD (123 atoms): 924 s on 16 vCPUs (Intel Xeon).", "r²SCAN+rVV10 single point on a slab in our DFT code, with a search for lower electronic states, 2 runs (119 to 123 atoms): 171 to 208 s each on 16 vCPUs (AMD EPYC).", "optB88-vdW single point on a slab in our DFT code, with a search for lower electronic states, 2 runs (119 to 123 atoms): 83 to 97 s each on 16 vCPUs (AMD EPYC, Intel Xeon).", "RPBE single point on a slab in our DFT code, with a search for lower electronic states, 2 runs (119 to 123 atoms): 54 to 59 s each on 16 vCPUs (AMD EPYC).", "rev-vdW-DF2 force constants of an adsorbate by finite differences in our DFT code (123 atoms): 818 s on 16 vCPUs (Intel Xeon)."]}